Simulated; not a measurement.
{"formula": "Nb3Mo2Ru", "space_group": "Cmmm", "property": "Mössbauer parameters", "of": {"nucleus": "99Ru"}, "method": {"name": "r²SCAN", "program": "dft", "known_error": "In our tests its isomer shifts missed 11 measured ones by 0.06 mm/s on average, of a range of 1.9."}, "notes": ["The parameters are for atoms at rest. Velocities are for the γ ray of 89.4 keV. The coupling is eQVzz, for the excited level's tabulated quadrupole moment Q of +231 mb (Stone, IAEA, INDC(NDS)-0833, 2021).", "The isomer shift is against Ru metal, from the density at the nucleus by a straight line that is fitted to the measured shifts of 11 sites. Four of those are complex ions, which we calculated in salts of our own choice. We haven't compared this nucleus's calculated couplings with measured ones."], "caution": "Some of these results are doubtful; see the notes after them.", "structure": {"cell": {"a": 4.52, "b": 13.595, "c": 6.395}, "sites": [["Nb", "4k", 0, 0, 0.2501], ["Nb", "8n", 0, 0.3332, 0.2489], ["Mo", "2b", 0.5, 0, 0], ["Mo", "2c", 0.5, 0, 0.5], ["Mo", "4i", 0, 0.1676, 0], ["Ru", "4j", 0, 0.1679, 0.5]], "relaxed_in": "r²SCAN", "starting_structure": "a calculated one from the Alexandria database"}, "values": {"sites": {"Ru": {"isomer_shift_mm_per_s": 0.03, "quadrupole_coupling_mm_per_s": -0.19, "Vzz_1e21_V_per_m2": -2.43, "asymmetry": 0.11, "Vzz_axis": "along c"}}}, "ground_state": {"method": "r²SCAN", "program": "dft", "energy_above_hull_meV_per_atom": 3, "magnetic_order": "none"}, "notes_on_the_results": {"notes": ["At Ru, a coarser mesh of k-points changes the quadrupole coupling by 0.03 mm/s.", "By Löwdin's projections, Ru's d orbitals hold 7.28 electrons, and dxy + dx²−y² − (dxz + dyz)/2 − dz² is +0.01, with z along the axis of Vzz. These counts move charge from anions to cations, so they compare only between sites with like neighbours, and to about 0.03 electron. A positive imbalance makes Vzz more positive, but uneven p orbitals, which aren't counted, often outweigh it."]}, "run_times": {"this_property": ["r²SCAN single point with electric field gradients (12 atoms, 960 k-points): 15 s on 16 vCPUs (AMD EPYC).", "r²SCAN single point with electric field gradients (12 atoms, 432 k-points): 28 s on 4 vCPUs (AMD EPYC).", "r²SCAN single point (12 atoms, 432 k-points): 42 s on 4 vCPUs (AMD EPYC).", "Together these used 8.7 vCPU-minutes."]}}